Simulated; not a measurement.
{"property": "how strain changes a point defect's energies", "host": "fcc Rh", "formula": "Rh", "defect": "Zn on a site of Rh", "symbol": "Zn_Rh", "method": "Plane-wave PAW DFT, in a supercell of 108 sites with 6×6×6 k-points, Methfessel–Paxton smearing of 0.2 eV and the defect's own symmetry, at 0 K and without vibrations, dispersion or spin–orbit coupling. It started on that site and was rattled and relaxed, and no other site was searched. PBEsol relaxed the atoms to 0.005 eV/Å without strain, and to 0.01 at each strain of the series. r²SCAN and RPBE each moved the atoms again, without strain. Each method has its own lattice and elastic constants, and its cutoff's middle is 390 eV in PBEsol, 450 eV in r²SCAN and 390 eV in RPBE. Each relaxed cell was searched for lower electronic states of that symmetry. A strained one starts from the unstrained structure and magnetic order, so another form may come lower under strain. Dipoles come from the stress less the perfect supercell's, averaged over the defect's own symmetry.", "known_error": "On about 4×4×4 k-points the main method (PBEsol, or RPBE in Fe, Co and Ni) missed 63 measured volumes of solutes and vacancies in elemental metals by just over 25% of their mean size on average, with every clear sign right, which narrowly fails a mark that was set beforehand. It was worst in iron and for both vacancies that were checked, whose contractions came out about twice the measured ones. No compound was checked. The series' departures from straight lines depend on the k-mesh, and are unsure.", "definitions": "Strain and stress are positive in tension. The conventional cell's a lies along x and its b in the plane of x and y, and tensors are listed as xx, yy, zz, yz, xz and xy. The elastic dipole is minus the formation energy's slope in the strain, with the atoms' chemical potentials fixed. The relaxation volume is that energy's slope in the pressure, where 1 Å³ is 6.24 meV/GPa. It's the crystal's change of volume at a fixed number of sites. An atom's listed neighbours are only its nearest, and may leave out bonds that are over about a tenth longer. Under biaxial strain the crystal is a film on the named plane with a free face, and under uniaxial stress a bar along the named direction with free sides, both by linear elasticity.", "notes": [], "host_crystal": {"space_group": "Fm-3m", "a_b_c_Å": {"PBEsol": [3.78, 3.78, 3.78], "r²SCAN": [3.8, 3.8, 3.8], "RPBE": [3.853, 3.853, 3.853]}, "volume_per_atom_Å3": {"PBEsol": 13.5, "r²SCAN": 13.72, "RPBE": 14.3}, "bulk_modulus_GPa": {"PBEsol": 296, "r²SCAN": 282, "RPBE": 239}, "elastic_constants_in_PBEsol_GPa": {"C11": 473, "C12": 208, "C44": 214}}, "structure_in_PBEsol": {"point_group_within_0.04_Å": "m-3m", "in_words": "One Zn has 12 Rh at 2.68 Å, and lies on a site of Rh, which in the perfect crystal has 12 neighbours at a mean 2.67 Å.", "nearest_atoms_Å": ["Zn 0.00 0.00 0.00", "Rh 1.89 1.89 0.00", "Rh 1.89 0.00 1.89", "Rh 1.89 0.00 -1.89", "Rh -1.89 1.89 0.00", "Rh -1.89 -1.89 0.00", "Rh 0.00 -1.89 -1.89", "Rh -1.89 0.00 1.89", "Rh 0.00 1.89 1.89", "Rh 0.00 -1.89 1.89", "Rh 1.89 -1.89 0.00", "Rh -1.89 0.00 -1.89", "Rh 0.00 1.89 -1.89"]}, "Bader_charges_and_volumes_in_PBEsol": "Zn +0.47 e and 10.3 Å³", "elastic_dipole_eV": {"PBEsol": [-0.3, -0.3, -0.3, 0.0, 0.0, 0.0], "r²SCAN": [-0.4, -0.4, -0.4, 0.0, 0.0, 0.0], "RPBE": [0.2, 0.2, 0.2, 0.0, 0.0, 0.0]}, "relaxation_volume_Å3": {"PBEsol": -0.2, "r²SCAN": -0.2, "RPBE": 0.2}, "slopes_of_the_formation_energy": {"meV_per_%_of_biaxial_strain": {"(1 1 1)": {"PBEsol": 4, "r²SCAN": 5, "RPBE": -4}}, "meV_per_%_of_strain_under_uniaxial_stress": {"[1 0 0]": {"PBEsol": 1, "r²SCAN": 1, "RPBE": -1}}}, "agreement_of_the_methods": "Each of the defect's volumes and slopes has 3 methods. All are close to zero in every method.", "series_in_PBEsol": {"hydrostatic_pressure": {"volume_change_%": [-1.5, 0.0, 1.5], "pressure_GPa": [4.63, 0.0, -4.26], "defect": {"change_in_formation_energy_meV": [-7, 0, 2], "mean_distance_from_Zn_to_its_12_nearest_Rh_Å": [2.661, 2.676, 2.691]}}, "biaxial_strain_on_(1 1 1)": {"strain_%": [-2.0, -1.0, 0.0, 1.0, 2.0], "stress_GPa": [-14.8, -6.96, 0.0, 6.14, 11.53], "volume_change_per_unit_strain": 1.47, "defect": {"change_in_formation_energy_meV": [-38, -12, 0, -3, -18], "mean_distance_from_Zn_to_its_12_nearest_Rh_Å": [2.647, 2.661, 2.676, 2.691, 2.707]}}, "uniaxial_stress_along_[1 0 0]": {"strain_%": [-1.0, 0.0, 1.0], "stress_GPa": [-3.49, 0.0, 3.43], "volume_change_per_unit_strain": 0.39, "defect": {"change_in_formation_energy_meV": [-4, 0, -2], "mean_distance_from_Zn_to_its_12_nearest_Rh_Å": [2.672, 2.676, 2.68]}}}, "run_times": ["PBEsol relaxation, in the DFT code (108 atoms): 39 s on 32 vCPUs (AMD EPYC).", "PBEsol relaxation and search for lower states of the perfect supercell, in the DFT code (108 atoms): 90 s on 32 vCPUs (AMD EPYC).", "PBEsol relaxation and search for lower states, in the DFT code (108 atoms): 335 s on 32 vCPUs (AMD EPYC).", "PBEsol relaxations and searches for lower states under strain of the perfect supercell, in the DFT code, 3 runs (108 atoms): 235 to 547 s each on 32 vCPUs (AMD EPYC).", "PBEsol relaxations and searches for lower states under strain, in the DFT code, 3 runs (108 atoms): 599 to 1,422 s each on 32 vCPUs (AMD EPYC, Intel Xeon).", "r²SCAN relaxation and search for lower states of the perfect supercell, in the DFT code (108 atoms): 166 s on 32 vCPUs (AMD EPYC).", "r²SCAN relaxation and search for lower states, in the DFT code (108 atoms): 575 s on 32 vCPUs (AMD EPYC).", "RPBE relaxation and search for lower states of the perfect supercell, in the DFT code (108 atoms): 82 s on 32 vCPUs (AMD EPYC).", "RPBE relaxation and search for lower states, in the DFT code (108 atoms): 367 s on 32 vCPUs (AMD EPYC)."]}